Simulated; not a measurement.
{"material": "amorphous Si₉₂O₈ at 2.261 g/cm³", "nominal_atomic_percent": {"O": 8.0, "Si": 92.0}, "how_its_cells_were_made": "Learned potentials (NEPs) cooled 6 melts of about 100 atoms (starting temperature 2400 to 2700 K) at 4.3 to 300 K/ps, at the stated density. Of several coolings of each, the amorphous one of lowest energy was annealed by the learned potential PET-MAD. The amorphous ones were 5 from NEP89 and 1 from the NEP fitted to PBEsol. VASP, in r²SCAN+rVV10 without spin, then relaxed each glass's atoms at 0 K. Springs hindered gas molecules from forming while it was hot. The density is an input. So fast a quench leaves far more dangling bonds than a real film has, and the composition may really crystallise or unmix.", "cells": 6, "density": {"method": "It's an input.", "g_per_cm3": 2.26}, "pressure": {"method": "The static pressure at that density, in r²SCAN+rVV10 by our DFT code.", "known_error": "It was within 1.5 GPa of VASP's in 19 films. It depends on the quench, and isn't a prediction of a deposited film's stress.", "gpa": -0.9}, "thermal_conductivity": {"method": "Calculated by the harmonic theory of Allen and Feldman, in r²SCAN+rVV10 without spin, by our plane-wave PAW DFT code. That relaxed each cell's atoms again at its volume, to 0.003 eV/Å, and found its force constants by perturbation theory, at 500 eV and the k-point (¼, ¼, ¼). They were interpolated to 4×4×4 wavevectors, with the long-ranged forces of the Born charges. Those forces are left out in cells 1, 4 and 6, where the filled and empty levels at that k-point, which may be a defect's, lie within 0.5 eV, and the levels there are smeared by 0.05 eV. A mode's diffusivity sums its couplings to the others by the heat flux, and we gave that sum's delta function a Gaussian's standard deviation of 1.1 meV, which is four spacings of the lower half of the modes. The modes have Bose–Einstein statistics, and the structure is frozen at every temperature. Anharmonicity, the long free paths of sound waves, any electrons' heat and a film's interfaces are left out.", "known_error": "It failed its check, and can read far too low. For 17 films of silicon nitride, silicon and carbon at room temperature, it gave a median 0.7 of the measured value, and 0.4 to 1.0 for eight in ten. It told them apart no better than one constant does. Hydrogenated silicon came out at a third of the measured value, and a bulk diamond-like carbon at under a tenth. Three carbon films read 0.8 to 1.5 at room temperature, and 0.4 to 0.9 at 100 K.", "numerical_tests": "In tests on ten networks' cells, more k-points moved the value at 300 K by 1% or less, and the Born charges' forces by up to 3%. Twice the atoms raised silicon's by 11%. VASP's force constants, with our own sum, agreed within about 1% in one cell.", "cautions": ["Some of these results are doubtful; see the notes after them."], "at_300_k_w_per_m_k": 0.751, "its_standard_error_over_the_cells": 0.01, "by_cell_at_300_k_w_per_m_k": {"1": 0.767, "2": 0.766, "3": 0.756, "4": 0.742, "5": 0.793, "6": 0.685}, "thermal_diffusivity_at_300_k_mm2_per_s": 0.455, "by_temperature_w_per_m_k": {"100 K": 0.454, "150 K": 0.596, "200 K": 0.676, "250 K": 0.723, "300 K": 0.751, "400 K": 0.783, "500 K": 0.799, "600 K": 0.808}, "notes_on_the_results": {"cautions": ["In cell 4, some interpolated modes away from Γ are imaginary, and are left out.", "In cells 2 and 5, halving or doubling the Gaussian changes the value at 300 K by 11 to 13%.", "In every cell, halving or doubling the Gaussian changes the value at 100 K by 13 to 19%."]}}, "minimum_thermal_conductivity": {"method": "Cahill and Pohl's formula, for comparison, with the speeds of sound from Voigt's averages of VASP's r²SCAN+rVV10 elastic constants. For those a learned potential proposed how the ions follow a strain.", "known_error": "For 17 films, the value at 300 K was a median 0.75 of the measured one, and 0.55 to 1.5 for eight in ten. It told them apart no better than one constant does.", "longitudinal_and_transverse_speeds_km_per_s": [7.59, 4.47], "at_300_k_w_per_m_k": 1.0, "at_high_temperature_w_per_m_k": 1.3}, "thermodynamics": {"method": "Our harmonic sums over the same r²SCAN+rVV10 modes of our DFT code, at constant volume.", "known_error": "They weren't checked against measurements. They leave out anharmonicity, expansion, the glass transition and the configurational entropy.", "heat_capacity_j_per_g_k": {"100 K": 0.298, "150 K": 0.466, "200 K": 0.589, "250 K": 0.673, "300 K": 0.731, "400 K": 0.8, "500 K": 0.838, "600 K": 0.861}, "vibrational_entropy_at_300_k_j_per_k_and_mole_of_atoms": 20.2, "zero_point_energy_mev_per_atom": 62.0}, "vibrations": {"method": "Our sums over the same harmonic r²SCAN+rVV10 modes and Allen–Feldman diffusivities of our DFT code, with the cells pooled. A participation ratio is 1 where all atoms share a mode's energy equally.", "known_error": "They weren't checked against measurements. In four cells of various glasses, VASP's wavenumbers agreed within about 5 cm⁻¹ (root mean square). So small a cell describes the lowest band poorly, and overstates a localised mode's participation ratio.", "columns": ["per cent of the modes", "their mean diffusivity in mm²/s", "per cent of the conductivity at 300 K", "their mean participation ratio at Γ", "per cent of the infrared intensity at Γ, by the Born charges of cells 2, 3 and 5"], "by_wavenumber_per_cm": {"0 to 100": [4.6, 1.491, 18.9, 0.46, 0.4], "100 to 200": [27.3, 0.599, 43.3, 0.57, 2.8], "200 to 300": [12.7, 0.618, 19.2, 0.48, 5.0], "300 to 400": [18.4, 0.311, 12.6, 0.46, 9.3], "400 to 500": [25.7, 0.114, 5.7, 0.34, 10.4], "500 to 600": [6.5, 0.027, 0.3, 0.11, 4.1], "600 to 700": [1.2, 0.002, 0.0, 0.05, 2.0], "700 to 800": [0.9, 0.002, 0.0, 0.05, 1.8], "800 to 900": [0.2, 0.002, 0.0, 0.02, 7.3], "900 to 1000": [1.4, 0.007, 0.0, 0.03, 35.6], "1000 to 1100": [1.0, 0.006, 0.0, 0.04, 20.1], "1100 to 1200": [0.1, 0.0, 0.0, 0.02, 1.2]}}, "dielectric_response": {"method": "Perturbation theory in r²SCAN+rVV10 by our DFT code, on a shifted 2×2×2 mesh, with the ions' part from the harmonic modes at Γ. One soft mode can dominate that part in a cell, so these are medians over cells 2, 3 and 5.", "known_error": "These weren't checked against measurements, and defect levels in a quenched cell's gap can inflate them. In 16 cells the electronic constant was a median 7% above that of a method in VASP, and the static one 11%.", "electronic_dielectric_constant": 14.8, "static_dielectric_constant": 16.2, "mean_born_charges_e": {"O": -2.89, "Si": 0.25}}, "run_times": ["r²SCAN+rVV10 relaxation, perturbation theory and Allen–Feldman sums in our DFT code, 3 runs (100 atoms): 1,436 to 1,656 s each on 16 vCPUs (AMD EPYC).", "r²SCAN+rVV10 relaxation, perturbation theory with a field and Allen–Feldman sums in our DFT code, 3 runs (100 atoms): 1,526 to 1,825 s each on 16 vCPUs (AMD EPYC)."]}